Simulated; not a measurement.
{"formula": "GaN", "space_group": "P6_3mc", "property": "the elastic constants, and the bulk, shear and Young's moduli, in a hybrid", "method": {"name": "small strains in a hybrid, starting from the crystal as relaxed in r²SCANh", "program": "dft", "run_in": "r²SCANh", "as_run": ["The DFT code strained the relaxed crystal in r²SCANh. Its stresses are corrected for a coarse k-mesh by runs of r²SCAN."], "in_general": "The crystal is strained slightly along each independent direction, in the hybrid that relaxed it and its own magnetic order. Each cell's atoms are relaxed on a coarse k-mesh, and r²SCAN's change of stress on a fine one corrects for that, except in a magnetic or correlated insulator, or where a strain nearly closes r²SCAN's gap. The moduli are Hill's means at 0 K. The DFT code relaxes the crystal and each strained cell's atoms, and gives the stresses. Our own scripts combine them and fit the constants."}, "notes": ["The DFT code strained the relaxed crystal in r²SCANh. Its stresses are corrected for a coarse k-mesh by runs of r²SCAN."], "values": {"bulk_modulus_in_GPa": 204, "shear_modulus_in_GPa": 117, "Young's_modulus_in_GPa": 296}, "structure": {"cell": {"a": 3.176, "c": 5.168}, "sites": [["Ga", "2b", "1/3", "2/3", 0], ["N", "2b", "1/3", "2/3", 0.377]], "relaxed_in": "r²SCANh", "starting_structure": "a calculated one from the Materials Project"}, "notes_on_the_results": {"notes": ["Elastic constants in GPa (atoms relaxed under strains of about 1%, x along a and y in the plane of a and b): C₁₁ = 375, C₁₂ = 138, C₁₃ = 99.9, C₃₃ = 411, C₄₄ = 101.", "A polycrystal, by Hill's mean: bulk modulus 204 GPa, shear modulus 117 GPa, Young's modulus 296 GPa, Poisson's ratio 0.26.", "Held at the hybrid's lattice and not its own, and with its atoms relaxed, r²SCAN gives a bulk modulus of 203 GPa and a shear modulus of 115 GPa."]}, "run_times": {"this_calculation": ["r²SCAN relaxation in a fixed cell for the elastic constants, 5 runs (4 atoms, 486 k-points, 3 steps): 5 to 24 s each on 4 vCPUs, summing to 59 s.", "r²SCANh relaxation in a fixed cell for the elastic constants, 4 runs (4 atoms, 144 k-points): from 19 s (1 step) to 39 s (2 steps) on 16 vCPUs, summing to 1.9 min.", "r²SCAN single point for the elastic constants, 8 runs (4 atoms): from 1 s (144 k-points) to 5 s (486 k-points) on 4 vCPUs, summing to 21 s.", "Together these used 36 vCPU-minutes."]}}